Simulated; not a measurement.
{"formula": "SrLa3Cu4O10", "space_group": "Pm", "property": "magnetic moments under pressure", "method": {"name": "r²SCAN, from cells of slightly less and more volume with the shape and atoms relaxed, at 0 K", "program": "dft", "known_error": "In our tests of r²SCAN on three strongly magnetic metals, the net moment's fall with pressure was within 12% of the measured one in two of them, but three times too small in YFe₂, and in 29 crystals whose d ln m/d ln V was 1 or more, another meta-GGA found no magnetic order in half, and typically differed by a factor of two in the rest."}, "notes": ["The remaining notes are on the crystal's structure and ground state.", "Without a U, r²SCAN can turn an insulating oxide or halide with moments into a metal.", "r²SCAN can give a metal moments that are too large, or that the real one lacks, and can choose the wrong order."], "values": {"log_moment_slope_with_log_volume": 1.1, "hydrostatic_bulk_modulus_GPa": 131}, "structure": {"cell": {"a": 5.459, "b": 3.858, "c": 10.554, "beta": 90.13}, "sites": [["Sr", "1a", 0.0058, 0, 0.0006], ["La", "1a", 0.111, 0, 0.4984], ["La", "1a", 0.4985, 0, 0.7818], ["La", "1a", 0.6085, 0, 0.2734], ["Cu", "1b", 0.0188, 0.5, 0.7465], ["Cu", "1b", 0.0894, 0.5, 0.2459], ["Cu", "1b", 0.5201, 0.5, 0.028], ["Cu", "1b", 0.5927, 0.5, 0.5324], ["O", "1a", 0.0169, 0, 0.7376], ["O", "1a", 0.0873, 0, 0.2491], ["O", "1a", 0.5141, 0, 0.0343], ["O", "1a", 0.5866, 0, 0.535], ["O", "1b", 0.2649, 0.5, 0.9116], ["O", "1b", 0.2996, 0.5, 0.6372], ["O", "1b", 0.3665, 0.5, 0.3537], ["O", "1b", 0.7466, 0.5, 0.8499], ["O", "1b", 0.787, 0.5, 0.1458], ["O", "1b", 0.8684, 0.5, 0.4267]], "relaxed_in": "r²SCAN", "starting_structure": "a calculated one from the Materials Project"}, "ground_state": {"method": "r²SCAN", "program": "dft", "energy_above_hull_meV_per_atom": 6, "magnetic_order": "antiferromagnetic"}, "notes_on_the_results": {"notes": ["With 2% less and more volume (steps of 0.02 in ln V), and the shape and atoms relaxed, in the same magnetic order, the pressure changes by +2.75 and −2.48 GPa, which is a bulk modulus of 131 GPa. Each 1% of volume changes a by 0.47%, b by 0.19% and c by 0.34%, and the angles too.", "The integral of the spin density's size, which is 0.09 μB per atom, changes by −2.20% when squeezed and by +2.20% when stretched, so d ln m/d ln V is 1.10."]}, "run_times": {"this_property": ["r²SCAN relaxation in a fixed cell, 9 runs (36 atoms, 224 k-points, spin-polarised): from 6.3 min (3 steps) to 11 min (5 steps) on 16 vCPUs (AMD EPYC), summing to 76 min."]}}